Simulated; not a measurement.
{"formula": "La2MgIn", "space_group": "P4/mmm", "property": "orbital make-up of the electronic states", "method": {"name": "r²SCAN, with Löwdin's projections of the states", "program": "our DFT code", "known_error": "In our tests on 61 crystals, our DFT code and VASP agreed within 0.05 eV on a centre and 1 point on a share nine times in ten, but another choice of orbitals often changes a share by 10 to 60% of itself, and typically moves a centre by 0.1 eV, or by 0.3 for an early metal's d and 0.7 for a metal's p."}, "notes": ["Our DFT code projects the states on free atoms' orbitals, made orthogonal by Löwdin's method, and our own script averages over energy, so counts and shares are approximate.", "A shell's centre is the mean energy of the middle 80% of its filled states, over all its element's atoms, and its marks are the means around their 10% and 90% points. Its count includes its share of the bonds, so a formally empty shell has one too.", "Energies are from the Fermi level, and states are counted down to −12 eV, or −17 for La 5d, In 5s and In 5p. A shell may have gaps between its marks, so its centre is a mean and needn't be a level. Weight in a distant band can pull a mark far out, and the centre too.", "Densities of states are of both spins, and are converged to about 5%, except beside narrow peaks and in dips. Those at the Fermi level are averaged over about 0.1 eV, so beside a steep edge they take in its tail.", "The rest of the states lies in shells that aren't named, such as most elements' outer s, or in no orbital, as between the atoms. Most metals' empty p shells aren't projected on, so their neighbours' counts and shares take in part of that weight.", "The d shell of La is wide enough to take in part of the neighbours' states, so its weight in the filled states and at the Fermi level can be too high.", "The f shell of La is empty in the free atom, so its count is mixed in from other states, and its weight in the filled states and at the Fermi level depends much on the projection.", "These states are calculated without spin–orbit coupling, which would split In 5p."], "caution": "The crystal's structure or ground state is in some doubt; see the notes after the results.", "values": {"filled_shells": {"La 5d": {"electrons_per_atom": 2.4, "centre_eV": -1.31, "lower_mark_eV": -3.9, "upper_mark_eV": -0.2}, "La 4f": {"electrons_per_atom": 0.1, "centre_eV": -0.73, "lower_mark_eV": -2.3, "upper_mark_eV": -0.1}, "In 5s": {"electrons_per_atom": 1.2, "centre_eV": -5.27, "lower_mark_eV": -5.9, "upper_mark_eV": -3.9}, "In 5p": {"electrons_per_atom": 2.3, "centre_eV": -1.33, "lower_mark_eV": -2.9, "upper_mark_eV": -0.3}}, "states_at_the_fermi_level_per_eV_per_atom": 0.86, "mean_states_per_eV_per_atom_in_ranges_from_the_fermi_level": {"−1.5 to 0 eV": 0.91, "−0.3 to 0 eV": 1.09, "0 to 0.3 eV": 0.79, "0 to 1.5 eV": 1.12}, "shares_at_the_fermi_level_percent": {"La 5d": 63, "In 5p": 17, "La 4f": 7, "In 5s": 1, "the rest": 13}, "states_at_the_fermi_level_per_eV_per_atom_of_its_element": {"La 5d": 1.08, "La 4f": 0.12, "In 5s": 0.028, "In 5p": 0.57}}, "structure": {"cell": {"a": 5.531, "c": 4.081}, "sites": [["La", "2e", 0, 0.5, 0.5], ["Mg", "1a", 0, 0, 0], ["In", "1c", 0.5, 0.5, 0]], "relaxed_in": "r²SCAN", "starting_structure": "a calculated one from the Open Quantum Materials Database"}, "ground_state": {"method": "r²SCAN", "program": "our DFT code", "energy_above_hull_meV_per_atom": 26, "magnetic_order": "antiferromagnetic", "kind_of_order_is_decided_in_this_method": false}, "notes_on_the_results": {"notes": ["Within 1.5 eV of the Fermi level the density of states, per eV and atom and averaged over about 0.1 eV, is highest (2.03) at the upper end of that range. Within 1.5 eV of the Fermi level it is lowest (0.28) at +0.40 eV.", "The remaining notes are on the crystal's structure and ground state.", "Another structure of this formula, one built by analogy with a form of Pr₂MgIn, in space group Fm-3m, lies 15 meV per atom below the crystal.", "DFT often gives a metal weak moments that the real one lacks, so this one's may not be real."]}, "run_times": {"this_property": ["Our DFT code, r²SCAN single point with density of states (8 atoms, 245 k-points, 1,152-point k-mesh for the density of states, spin-polarised): 26 s on 16 vCPUs (AMD EPYC)."]}}